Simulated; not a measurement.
{"formula": "YSc5Mg4", "space_group": "P4/mmm", "property": "a calculation that gave no result", "of": {"calculation": "the spins' linear response", "settings": {"transition": "Curie", "functional": "r2SCAN"}}, "method": {"name": "the spins' linear response, for the crystal as relaxed in r²SCAN", "program": "dft"}, "caution": "The crystal's structure or ground state is in some doubt; see the notes after the results.", "structure": {"cell": {"a": 3.57, "c": 19.235}, "sites": [["Y", "1a", 0, 0, 0], ["Sc", "1d", 0.5, 0.5, 0.5], ["Sc", "2h", 0.5, 0.5, 0.1209], ["Sc", "2h", 0.5, 0.5, 0.3105], ["Mg", "2g", 0, 0, 0.2162], ["Mg", "2g", 0, 0, 0.4052]], "relaxed_in": "r²SCAN", "starting_structure": "a calculated one from the Alexandria database"}, "ground_state": {"method": "r²SCAN", "program": "dft", "energy_above_hull_meV_per_atom": 34, "magnetic_order": "ferrimagnetic", "kind_of_order_is_decided_in_this_method": false}, "notes_on_the_results": {"notes": ["The calculation in r²SCAN gave no ordering temperature. The response couldn't be completed, as happens where a moment dies on the finer mesh or the state is unstable, so there are no values.", "The remaining notes are on the crystal's structure and ground state.", "DFT often gives a metal weak moments that the real one lacks, so this one's may not be real.", "In its magnetic order, a distortion strains the crystal by up to 0.6%, which is averaged out in the structure that is given."]}, "run_times": {"this_calculation": ["r²SCAN single point (20 atoms, 30 k-points, spin-polarised, light settings): 41 s on 4 vCPUs (AMD EPYC).", "r²SCAN single point with exchange couplings, stopped by an error (20 atoms, 200 k-points, spin-polarised): 64 min on 16 vCPUs (AMD EPYC).", "Together these used 17 vCPU-hours."]}}